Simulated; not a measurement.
{"title": "Br* + H* → HBr(g), at the two atoms of one dimer (Si–Br and Si–H) on Si(001)-2×1", "sort": "recombinative desorption", "process": "epitaxy on Si from the vapour, or its doping, pretreatment or contamination", "equation": "Br* + H* → HBr(g)", "surface": "Si(001)-2×1: rows of dimers, eight to a cell. It is clean but for the reacting site. The site is the two atoms of one dimer (Si and Si), of which the first bears Br and the second H. In the equation, * marks a group on the surface.", "series": [{"series": "recombinative desorption, as the reaction changes (crystal: Si; face: (001)-2×1; cover of the other sites: none; site: the two atoms of one dimer)", "what_changes": "the reaction", "here": "Br* + H* → HBr(g), at the two atoms of one dimer (Si–Br and Si–H)"}, {"series": "recombinative desorption, as the crystal changes (reaction: Br* + H* → HBr(g); face: (001)-2×1; cover of the other sites: none; site: the two atoms of one dimer)", "what_changes": "the crystal", "here": "Si, at the two atoms of one dimer (Si–Br and Si–H)"}, {"series": "recombinative desorption, as the face changes (reaction: Br* + H* → HBr(g); crystal: Si; cover of the other sites: none)", "what_changes": "the face", "here": "(001)-2×1, at the two atoms of one dimer (Si–Br and Si–H)"}, {"series": "recombinative desorption, as the cover of the other sites changes (reaction: Br* + H* → HBr(g); crystal: Si; face: (001)-2×1; at the two atoms of one dimer (Si–Br and Si–H))", "what_changes": "the cover of the other sites", "here": "none"}, {"series": "recombinative desorption, as the site changes (reaction: Br* + H* → HBr(g); crystal: Si; face: (001)-2×1; cover of the other sites: none)", "what_changes": "the site", "here": "at the two atoms of one dimer (Si–Br and Si–H)"}, {"series": "recombinative desorption, as the site's atoms change (reaction: Br* + H* → HBr(g); crystal: Si; face: (001)-2×1; cover of the other sites: none; site: the two atoms of one dimer)", "what_changes": "the site's atoms", "here": "at the two atoms of one dimer (Si–Br and Si–H)"}], "method": {"slab": "The slab has 7 atomic layers, and was built at the bulk's r²SCAN+rVV10 lattice constants. Its lowest two layers are held, as is the underside's ending of H. The top's reconstruction and cover were chosen, and weren't tested against others. For this record DFT relaxed all but the 64 held atoms of the slab's 146 (Si₁₁₂H₃₃Br), in a periodic cell of 15.37 by 15.37 Å at 90° (2.36 nm²) that is 25 Å high.", "dft": "Plane-wave PAW DFT in our DFT code, with a cutoff of 510 eV (around which the plane waves fade out), the single k-point (0.25, 0.25), Gaussian smearing of 0.02 eV and a dipole correction. Each gas is one molecule in a box, at the same cutoff. Structures were converged on r²SCAN+rVV10's own forces, to 0.03 eV/Å unless a doubt says otherwise, by our optimiser, in which a learned potential only chooses the next point. Each energy is then a single point with a search for lower electronic states, magnetic ones included. The values in HSE06-D3(BJ), rev-vdW-DF2 and RPBE are such single points on r²SCAN+rVV10's structures, and not those methods' own minima or saddles. RPBE has no dispersion term, so can put a state that dispersion binds, as it does a large adsorbed molecule, far too high.", "search": "Paths were searched with the potential PET-MAD (PET-MAD-S 1.6, learned from r²SCAN without spin), with D3(BJ) added. From 3 choices of reacting atoms it relaxed 96 poses with the bonds half made, tried to climb from 4 of them to saddles, and drove the bonds from 10 other starts, and found 12 paths, repeats included. 3 of the lowest paths were then tried in DFT. The record gives one that runs downhill from the gas if there is one, and otherwise the lowest, preferring those without side reactions. A lower path, or another reaction altogether, may exist.", "zero_point_terms": "They are harmonic, from the vibrations of 8 atoms at and around the reacting bonds, with all the others held. Each is for r²SCAN+rVV10's own states, and needn't suit a method whose value is between others."}, "known_errors": ["This sort of step missed our check against measurements. Against 6 measured barriers to the desorption of H₂ from Si, Ge and diamond, and of HCl and HBr from Ge, with zero-point terms added and the lowest of our mechanisms for each, r²SCAN+rVV10 was off by 0.33 eV on average (15% of their mean size), and too high in 4. On the same structures the error was 0.34 eV (15%) in HSE06-D3(BJ), 0.43 eV (19%) in rev-vdW-DF2, 0.49 eV (21%) in RPBE. Of 8 differences over 0.3 eV between those cases, r²SCAN+rVV10 had the right sign in 8, and was off by 0.63 eV (39%) on average. Most of the references rest on desorption peaks with an assumed prefactor, and are uncertain by about 15%. The largest misses, on diamond, are each for one mechanism. ", "In 94 random steps of this kind, a second search with two to four times the tries found a path more than 0.1 eV lower, or one with no barrier, in 6, where barriers averaged 1.0 eV. Six slower ones hadn't ended, and neither search can find a mechanism that wasn't among its routes.", "On our structures, mostly of non-metals, VASP's single points repeated 133 of r²SCAN+rVV10's barriers to 0.008 eV on average (1% of their mean size), and 159 reaction energies to 0.012 eV (1%). A finer k-mesh moved such values by under 0.01 eV on average (under 1%), and by 0.17 eV at most.", "Energies are electronic ones, extrapolated to no smearing, with no zero-point, thermal or entropy terms and no spin–orbit coupling. They hold for this slab and coverage, and the slab's size wasn't varied for this case."], "doubts": ["Some of these results are doubtful; see the notes after them."], "reacting_bonds": {"site_and_mechanism": "the two groups join and leave", "bonds_to_form": ["Br146–H145"], "bonds_to_break": ["Si12–H145"], "pairs_that_the_search_drew_together": ["Si11–H145"], "bonds_free_to_break_or_stay": ["Si11–Br146"]}, "outcome": "No saddle was found. The atoms were dragged into the product's bonding, and fell out of it when they were let go. So as far as it was followed, the step needs only the rise to the products apart. The rest of the way to the gas wasn't calculated.", "values": [{"quantity": "rise with no saddle", "definition": "The energy of the products apart less that of the surface before the step. r²SCAN+rVV10 found no saddle on the way. The other methods didn't test for one.", "eV": {"r²SCAN+rVV10": 3.0, "HSE06-D3(BJ)": 2.97, "rev-vdW-DF2": 2.73, "RPBE": 2.36}, "agreement": "The slab's 3 methods with dispersion span 0.27 eV, or 9% of r²SCAN+rVV10's value.", "zero_point_term_to_add_eV": {"r²SCAN+rVV10": -0.09}}, {"quantity": "reaction energy", "definition": "The energy of the products apart less that of the surface before the step. It's negative where the step releases energy. The surface after is the lowest of 3 relaxed forms.", "eV": {"r²SCAN+rVV10": 3.0, "HSE06-D3(BJ)": 2.97, "rev-vdW-DF2": 2.73, "RPBE": 2.36}, "agreement": "The slab's 3 methods with dispersion agree on the sign, and span 0.27 eV, or 9% of r²SCAN+rVV10's value. RPBE, without dispersion, has the same sign as r²SCAN+rVV10.", "zero_point_term_to_add_eV": {"r²SCAN+rVV10": -0.09}}], "notes": ["HSE06-D3(BJ)'s values are less sure, since the program warned of the surface before the step and the surface after the step (dispersion reference change)."], "states": {"about": "All of these are r²SCAN+rVV10's, unless a key names another method. An atom's number is its place in the cell, and a bonded neighbour is any atom within about 1.3 times the sum of the covalent radii, which at a saddle can be a mere contact. Energies count from the surface before the step, with any arriving gas far away. Stiff vibrations are the harmonic ones above 1300 cm⁻¹, of the atoms around the reacting bonds alone. Bader's charges are left out where their basins were doubtful, and on a slab with covalent bonds between like atoms, where their signs can mislead. Löwdin's are on another scale, and are too positive by the electrons that their orbitals miss, as their mean shows. A slab's gap and edges are those of the whole thin slab at its k-points, surface states and underside included, so they aren't the material's own. Those points omit Γ, so they can overstate even the slab's gap, and serve only to compare states. Where a molecule has no bound empty level, its LUMO is a state of its box. The dipole is the whole cell's, and is positive where its positive end is on top.", "in_order": [{"state": "the surface before the step", "is": "a minimum", "energy_eV": 0.0, "lengths_Å": {"Br146–H145": 3.81, "Si12–H145": 1.49, "Si11–H145": 3.28, "Si11–Br146": 2.25}, "stiff_vibrations_per_cm": [2176], "bonded_neighbours_Å": {"Si11": "Br146 2.25, Si27 2.36, Si23 2.36, Si12 2.41", "Si12": "H145 1.49, Si28 2.36, Si24 2.36, Si11 2.41", "H145": "Si12 1.49", "Br146": "Si11 2.25"}, "loewdin_charges_e": {"Si11": 0.29, "Si12": 0.17, "H145": -0.03, "Br146": -0.18, "mean of all atoms": 0.04}, "gap_eV": {"r²SCAN+rVV10": 0.65, "HSE06-D3(BJ)": 1.02}, "band_edges_from_the_vacuum_eV": {"r²SCAN+rVV10": {"highest_filled": -5.4, "lowest_empty": -4.75}, "HSE06-D3(BJ)": {"highest_filled": -5.57, "lowest_empty": -4.55}}, "dipole_e_Å": -0.37}, {"state": "the path's start", "is": "a minimum", "energy_eV": 0.0, "lengths_Å": {"Br146–H145": 3.81, "Si12–H145": 1.49, "Si11–H145": 3.28, "Si11–Br146": 2.25}}, {"state": "the path's end", "is": "no minimum, but the point to which the atoms were dragged", "energy_eV": 2.83, "lengths_Å": {"Br146–H145": 1.42, "Si12–H145": 3.46, "Si11–H145": 4.03, "Si11–Br146": 4.13}}, {"state": "the surface after the step", "is": "a minimum", "bonded_neighbours_Å": {"Si11": "Si27 2.33, Si23 2.33, Si12 2.34", "Si12": "Si11 2.34, Si24 2.39, Si28 2.39"}, "loewdin_charges_e": {"Si11": 0.24, "Si12": -0.12, "mean of all atoms": 0.04}, "gap_eV": {"r²SCAN+rVV10": 0.58, "HSE06-D3(BJ)": 0.96}, "band_edges_from_the_vacuum_eV": {"r²SCAN+rVV10": {"highest_filled": -5.35, "lowest_empty": -4.76}, "HSE06-D3(BJ)": {"highest_filled": -5.51, "lowest_empty": -4.55}}, "dipole_e_Å": -0.33}, {"state": "the leaving gas", "is": "a molecule of HBr", "lengths_Å": {"Br146–H145": 1.42}, "stiff_vibrations_per_cm": [2638], "bonded_neighbours_Å": {"H145": "Br146 1.42", "Br146": "H145 1.42"}, "loewdin_charges_e": {"H145": 0.22, "Br146": -0.14, "mean of all atoms": 0.04}, "homo_lumo_gap_eV": {"r²SCAN+rVV10": 6.8, "HSE06-D3(BJ)": 7.31}}]}, "structures": {"about": "Positions in Å of the reacting groups and the atoms that hold them, with the vacuum along +z. The slab is periodic in its plane, so two bonded atoms may be printed a cell apart. The minima and saddles are r²SCAN+rVV10's.", "the path's start": "Si11 8.34 7.69 14.94; Si12 10.75 7.69 15.01; Si23 7.80 5.70 13.79; Si24 11.43 5.80 13.76; Si27 7.80 9.67 13.79; Si28 11.43 9.57 13.76; H145 11.27 7.69 16.40; Br146 7.51 7.69 17.03", "the surface after the step": "Si11 8.68 7.69 14.54; Si12 10.90 7.69 15.26; Si23 7.79 5.66 13.80; Si24 11.42 5.87 13.80; Si27 7.79 9.72 13.80; Si28 11.42 9.50 13.80"}, "notes_on_the_results": {"doubts": ["Another proposed path, which might be lower, came to nothing in DFT. It reacted in another way first."]}, "run_times": ["relaxations with the learned potential PET-MAD and D3(BJ) (146 atoms): 71 s on 8 vCPUs (AMD EPYC).", "r²SCAN+rVV10 relaxation in our DFT code, with the learned potential PET-MAD choosing the steps, 7 runs (144 to 146 atoms): 52 to 98 s each on 16 vCPUs (AMD EPYC, Intel Xeon).", "r²SCAN+rVV10 single point in our DFT code, with a search for lower electronic states, 10 runs (144 to 146 atoms): 122 to 509 s each on 16 vCPUs (AMD EPYC, Intel Xeon).", "search for the step's paths with the learned potential PET-MAD and D3(BJ) (146 atoms): 1,567 s on 16 vCPUs (Intel Xeon).", "r²SCAN+rVV10 search for saddles and their ends in our DFT code, with the learned potential PET-MAD choosing the steps (146 atoms): 23,780 s on 16 vCPUs (Intel Xeon).", "r²SCAN+rVV10 relaxation of a molecule in our DFT code, with the learned potential PET-MAD choosing the steps (2 atoms): 27 s on 8 vCPUs (AMD EPYC).", "r²SCAN+rVV10 single point of a molecule in our DFT code, with a search for lower electronic states (2 atoms): 38 s on 8 vCPUs (Intel Xeon).", "rev-vdW-DF2 single point of a molecule in our DFT code, with a search for lower electronic states (2 atoms): 23 s on 8 vCPUs (Intel Xeon).", "RPBE single point of a molecule in our DFT code, with a search for lower electronic states (2 atoms): 12 s on 8 vCPUs (Intel Xeon).", "HSE06-D3(BJ) single point of a molecule in our DFT code, with a search for lower electronic states (2 atoms): 26 s on 8 vCPUs (Intel Xeon).", "rev-vdW-DF2 single point in our DFT code, with a search for lower electronic states, 2 runs (144 to 146 atoms): 55 to 158 s each on 16 vCPUs (AMD EPYC, Intel Xeon).", "RPBE single point in our DFT code, with a search for lower electronic states, 2 runs (144 to 146 atoms): 44 to 63 s each on 16 vCPUs (AMD EPYC).", "HSE06-D3(BJ) single point in our DFT code, with a search for lower electronic states, 2 runs (144 to 146 atoms): 22 s each on one H200.", "r²SCAN+rVV10 force constants by finite differences in our DFT code, 2 runs (144 to 146 atoms): 350 to 605 s each on 16 vCPUs (AMD EPYC).", "r²SCAN+rVV10 force constants by finite differences in our DFT code (2 atoms): 45 s on 8 vCPUs (Intel Xeon)."]}